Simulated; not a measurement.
{"formula": "MoZn7", "space_group": "Fm-3m", "property": "surface energy and work function", "of": {"face": "(1 1 0)", "termination": "half a plane of Zn, with MoZn3 at 1.36 Å beneath it as cut"}, "method": {"name": "r²SCAN on a slab", "program": "dft", "known_error": "In our r²SCAN tests, work functions were 0.2 eV too low on average and up to 0.7 (37 faces of 16 crystals), and five elements' mean surface energies within 21% of measurement; compounds' are untested."}, "notes": ["The surface stress is rough: in our test on one face of a metal, it went from 0.8 to 1.9 N/m with the mesh and the thickness.", "The cut leaves half of one plane on each side, and a face that ends in a whole plane can have very different values.", "The cut breaks 42.9 Zn–Zn (2.72 Å) and 14.3 Mo–Zn (2.72 Å) bonds per nm², for the two new faces together.", "The slab is bare and stoichiometric. A learned potential (PET-OMat) chose its cut and starting positions, from which r²SCAN relaxed it, with its middle held. A reconstruction may have been missed, and no other thickness was tried."], "caution": "Some of these results are doubtful; see the notes after them.", "values": {"surface_energy_J_per_m2": 1.36, "work_function_eV": 4.27, "tensile_surface_stress_averaged_over_directions_N_per_m": 1.8, "outer_atoms_move_out_from_slab_middle_A": {"Zn": -0.16}}, "structure": {"cell": {"a": 7.703}, "sites": [["Mo", "4a", 0, 0, 0], ["Zn", "4b", 0.5, 0.5, 0.5], ["Zn", "24d", 0, 0.25, 0.25]], "relaxed_in": "r²SCAN", "starting_structure": "a calculated one from the Materials Project", "slab": {"atoms": 32, "thickness_A": 10.9, "surface_cell": {"a": 5.45, "b": 7.7, "gamma": 90.0}}}, "ground_state": {"method": "r²SCAN", "program": "dft", "energy_above_hull_meV_per_atom": 23, "magnetic_order": "none"}, "notes_on_the_results": {"notes": ["Relaxing forms new Mo–Zn bonds of 2.48 Å in place of severed ones.", "It moves Zn atoms by up to 2.2 Å, so the values are of a face that has rearranged, and may no longer end as it was cut."]}, "run_times": {"this_property": ["The learned potential PET-OMat, first guess at the structure, which DFT may not use (8 atoms): 8 s on 4 vCPUs (Intel Xeon).", "The learned potential PET-OMat, screening and relaxations of candidate slabs, 3 runs (at most 112 atoms): from 67 s (1 face) to 2.7 min (7 faces) on 16 vCPUs (AMD EPYC), summing to 5.0 min.", "r²SCAN relaxation in a fixed cell, 3 runs (cell with vacuum): from 70 s (24 atoms, 49 k-points, 6 steps) to 3.6 min (24 atoms, 49 k-points, 5 steps) on 4 vCPUs (Intel Xeon 6975P-C), summing to 6.6 min.", "r²SCAN single point, 5 runs: from 24 s (8 atoms, 1,500 k-points) to 3.5 min (24 atoms, 100 k-points, cell with vacuum) on 4 vCPUs, summing to 7.2 min.", "r²SCAN single point (32 atoms, 80 k-points, cell with vacuum): 80 s on 16 vCPUs (AMD EPYC).", "Together these used 2.6 vCPU-hours.", "These runs were for 3 cuts of its faces together."]}}